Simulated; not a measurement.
{"formula": "Ga7AlAs8", "space_group": "F-43m", "property": "a dopant's or impurity's charge states, levels and formation energy", "of": {"defect": "Se on As's site", "site": ["As", "16e", 0.3751, 0.3751, 0.3751]}, "series": ["Guests on As's site in Ga7AlAs8 (F-43m)", "Se on As's site in different crystals"], "results": {"r²SCAN": {"method": {"name": "r²SCAN supercell at one k-point, searched from several starting structures in PBEsol, corrected for its size, and set against HSE06's band edges, with the energies of the states that are stable or nearly so from a larger supercell of 128 atoms at four k-points", "program": "VASP 6.6.1 for the supercells and the alignment of the band edges, and our DFT code for the host's permittivities, gap in HSE06 and competing phases, with our own scripts for the search, the relaxations and the size correction", "known_error": "As it's run here, 16 levels of single donors were 0.12 eV from measured ones on average, or 39% of their mean depth. It gave no value for 4 more, which may be the harder ones. The tests of the method as it's run here weren't blind: the calculation, and our rules for which values count, were refined after results on those cases had been seen, though nothing was fitted to them. With earlier builds and no larger supercell, a blind test missed our pass mark on 20 donors, whose depths were 0.15 eV from measured ones on average (75% of the mean depth). Formation energies were checked only for 8 interstitial 3d metals in Si, and were 0.43 eV (16%) from measured ones on average, and mostly too low.", "formation_energies": "They are VASP's, all lowered by 0.01 eV, which is our DFT code's difference from it on single points at a charge of +1, each with its own elements. That is because VASP's PAW files here are lighter."}, "values": {"host_band_gap_in_HSE06_eV": 1.48, "stable_charges": [1, 0], "further_charges_may_be_stable": true, "transition_levels": [{"charges": "+1/0", "rests_on": "a hydrogen-like model with r²SCAN's band mass", "above_valence_band_eV": 1.48, "below_conduction_band_eV": 0.01, "kind": "shallow donor"}], "formation_energy_with_fermi_level_at_valence_band_top_eV": {"+1": -0.35, "0": 1.13}, "formation_energy_with_fermi_level_in_mid_gap_eV": 0.39, "growth_for_these_energies": {"favours_the_defect": "most", "chemical_potentials_from_elements_at_0_K_eV": {"Se": -1.45, "As": -0.9}, "in_equilibrium_with": ["elemental Ga", "solid GaAs from the Materials Project", "solid AlAs from the Materials Project", "solid Al₂Se₃ from the Materials Project"]}}, "bader_charges": {"method": "Bader's partition of r²SCAN's density in our DFT code, on VASP's structures and spins, in units of e. They are usually much smaller than formal charges.", "by_the_cell's_charge": {"+1": {"guest": -1.02, "atom_that_it_replaces": -1.11, "nearest_neighbours": [{"element": "Ga", "count": 3, "mean_charge": 0.82, "in_the_perfect_crystal": 0.77}, {"element": "Al", "count": 1, "mean_charge": 2.12, "in_the_perfect_crystal": 2.1}]}}}, "second_code": {"method": "Our DFT code repeated the stable states in r²SCAN as single points on VASP's structures and spins, with its own PAW files and its own energies of the elements. It then searched each for a lower electronic state, with the spin free and the atoms held. The structures, the band edges, any change in a larger supercell and any hydrogen-like estimate are taken from the first calculation, so those aren't checked.", "formation_energy_from_the_elements_in_mid_gap": {"VASP_eV": -0.14, "dft_eV": -0.15, "difference_as_percent": -11.1}, "search_by_charge": {"+1": "It found no state more than 0.05 eV lower."}}}, "HSE06": {"method": {"name": "HSE06 supercell at one k-point, with the atoms relaxed from where r²SCAN left them after a search in PBEsol, and corrected for its size, with r²SCAN's changes of energy in a larger supercell of 128 atoms at four k-points", "program": "Our DFT code, after the semilocal runs in VASP 6.6.1, with our own scripts for the search, the relaxations and the size correction", "known_error": "As it's run here, 19 levels of single donors were 0.10 eV from measured ones on average, or 32% of their mean depth. It gave no value for 1 more, which may be the harder ones. The tests of the method as it's run here weren't blind: the calculation, and our rules for which values count, were refined after results on those cases had been seen, though nothing was fitted to them. With an earlier build of VASP, no larger supercell and the atoms held, a blind test missed our pass mark on 20 donors, whose depths were 0.13 eV from measured ones on average (59% of the mean depth)."}, "values": {"host_band_gap_eV": 1.48, "stable_charges": [1, 0], "further_charges_may_be_stable": true, "transition_levels": [{"charges": "+1/0", "rests_on": "a hydrogen-like model with r²SCAN's band mass", "above_valence_band_eV": 1.48, "below_conduction_band_eV": 0.0, "kind": "shallow donor"}]}}, "DD-RSH-CAM": {"method": {"name": "DD-RSH-CAM supercell at one k-point, with the atoms relaxed from where r²SCAN left them after a search in PBEsol, and corrected for its size, with r²SCAN's changes of energy in a larger supercell of 128 atoms at four k-points", "program": "Our DFT code, after the semilocal runs in VASP 6.6.1, with our own scripts for the search, the relaxations and the size correction", "known_error": "As it's run here, 20 levels of single donors were 0.15 eV from measured ones on average, or 50% of their mean depth, and mostly too deep. The tests of the method as it's run here weren't blind: the calculation, and our rules for which values count, were refined after results on those cases had been seen, though nothing was fitted to them. With an earlier build of VASP, no larger supercell and the atoms held, a blind test missed our pass mark on 17 donors, whose depths were 0.19 eV from measured ones on average (79% of the mean depth)."}, "values": {"host_band_gap_eV": 1.71, "stable_charges": [1, 0], "further_charges_may_be_stable": true, "transition_levels": [{"charges": "+1/0", "rests_on": "a hydrogen-like model with r²SCAN's band mass", "above_valence_band_eV": 1.71, "below_conduction_band_eV": 0.0, "kind": "shallow donor"}]}}}, "agreement": "The functionals r²SCAN, HSE06 and DD-RSH-CAM agree that this defect can turn positive (a donor level), and that it is stable at a charge of +1 and 0. A level counts here however deep it is, and needn't dope the crystal. Further charges may be stable in each. The one level that can be compared is (+1/0): r²SCAN, HSE06 and DD-RSH-CAM make it shallow by the same hydrogen-like model, and differ by under 1% of the gap. These results aren't independent: the hybrids start from r²SCAN's structures and spins, or from each other's, and try no other charge, and r²SCAN takes HSE06's band edges.", "formation_energy_from_the_elements_in_mid_gap": {"about": "The guest comes from its element at 0 K, and any atom that it replaces returns to its own, so no compound limits their chemical potentials. The Fermi level is in the middle of HSE06's gap, and each method has its own lowest charge there. The elements have r²SCAN's structures and magnetic orders in each method, but for weak moments and moves worth under 0.05 eV, and any change that r²SCAN found in a larger supercell is added in each. Unless it's noted otherwise, the r²SCAN and rev-vdW-DF2 values are VASP's, shifted by our DFT code's difference from it on single points in r²SCAN. The HSE06 value comes from the same code and supercells as its levels, with no dispersion forces. The rev-vdW-DF2 value comes from single points in VASP on r²SCAN's structures and spins, at each charge within 0.5 eV of the lowest in r²SCAN. HSE06's and rev-vdW-DF2's formation energies haven't been checked against measurements.", "r²SCAN": {"program": "VASP, shifted towards our DFT code", "charge": 1, "energy_eV": -0.15}, "HSE06": {"program": "our DFT code", "charge": 1, "energy_eV": -0.21, "by_charge_with_fermi_level_at_valence_band_top_eV": {"+1": -0.95}}, "rev-vdW-DF2": {"program": "VASP, shifted towards our DFT code", "charge": 1, "energy_eV": -0.14}, "agreement": {"on_the_sign": "they agree", "spread_eV": 0.07, "spread_as_percent_of_the_mean_size": 42}}, "explaining_quantities": {"about": "These are for the first supercell, and the charges that came out stable, except those whose energy is only an estimate. Each functional relaxes from the last one's structure, and stops once it's predicted to gain under 8 meV more (16 in r²SCAN, after its first step), so distances may be a few hundredths of an Å off its own minimum, or still the last one's. One k-point can split bonds that should be equal, by as much as 6% for a soft centre in a narrow gap, and so a splitting of that size doesn't show a real distortion. A guest's move off its site may be false too. Orbitals are Kohn–Sham ones at the supercell's one k-point, which misses the band edges, and count from that functional's own valence-band top with no correction for the cell's charge, so they aren't transition levels. The nearest atoms needn't all be bonded.", "host_band_edges_on_r²SCAN's_structure_with_the_mean_potentials_aligned": {"r²SCAN": {"valence_band_top_eV": 0.0, "conduction_band_bottom_eV": 1.06}, "HSE06": {"valence_band_top_eV": -0.17, "conduction_band_bottom_eV": 1.31}}, "host_static_permittivity_in_r²SCAN_principal_values": [13.1, 13.1, 13.1], "r²SCAN": {"moments_and_shares": "within VASP's atomic spheres", "nearest_atoms_of_the_replaced_atom_Å": {"Al": [2.45], "Ga": [2.45, 2.45, 2.45]}, "by_charge": {"+1": {"no_atom_moved_in_this_functional": true, "nearest_atoms_Å": {"Al": [2.51], "Ga": [2.56, 2.56, 2.57]}, "guest_off_its_site_Å": 0.02, "largest_move_of_a_host_atom_Å": 0.12, "the_cell's_moment_μB": 0, "highest_filled_orbital": {"eV": -0.27, "percent_on_the_guest": 1}, "lowest_empty_orbital": {"eV": 1.48, "percent_on_the_guest": 2}}}}, "HSE06": {"moments_and_shares": "Hirshfeld's and Voronoi's, in our DFT code", "nearest_atoms_of_the_replaced_atom_Å": {"Al": [2.45], "Ga": [2.45, 2.45, 2.45]}, "by_charge": {"+1": {"no_atom_moved_in_this_functional": true, "nearest_atoms_Å": {"Al": [2.51], "Ga": [2.56, 2.56, 2.57]}, "guest_off_its_site_Å": 0.02, "largest_move_of_a_host_atom_Å": 0.12, "the_cell's_moment_μB": 0, "highest_filled_orbital": {"eV": -0.3, "percent_on_the_guest": 1}, "lowest_empty_orbital": {"eV": 1.9, "percent_on_the_guest": 3}}}}, "DD-RSH-CAM": {"moments_and_shares": "Hirshfeld's and Voronoi's, in our DFT code", "nearest_atoms_of_the_replaced_atom_Å": {"Al": [2.44], "Ga": [2.46, 2.46, 2.46]}, "by_charge": {"+1": {"no_atom_moved_in_this_functional": true, "nearest_atoms_Å": {"Al": [2.5], "Ga": [2.56, 2.57, 2.58]}, "guest_off_its_site_Å": 0.02, "largest_move_of_a_host_atom_Å": 0.12, "the_cell's_moment_μB": 0, "highest_filled_orbital": {"eV": -0.29, "percent_on_the_guest": 1}, "lowest_empty_orbital": {"eV": 2.0, "percent_on_the_guest": 3}}}}}, "structure": {"host": {"relaxed_in": "r²SCAN", "relaxed_by": "our DFT code", "cell": {"a": 11.34}, "sites": [["Ga", "4a", 0, 0, 0], ["Ga", "24g", 0.0002, 0.25, 0.25], ["Al", "4b", 0.5, 0.5, 0.5], ["As", "16e", 0.3751, 0.3751, 0.3751], ["As", "16e", 0.875, 0.875, 0.875]], "starting_structure": "an ordered model of a disordered alloy, made by putting other elements into a structure from the Materials Project or the Crystallography Open Database and relaxing it with the learned potential PET-OMat"}, "defect_in_r²SCAN": {"supercell_vectors_Å": [[0.0, 11.34, 0.0], [-11.34, 0.0, 0.0], [0.0, 0.0, 11.34]], "the_16_nearest_atoms_from_the_guest_by_charge_Å": {"+1": [["Al", 1.45, 1.45, 1.45], ["Ga", -1.47, -1.47, 1.49], ["Ga", -1.46, 1.5, -1.48], ["Ga", 1.51, -1.47, -1.48], ["As", -2.82, 0.0, -2.83], ["As", 0.0, -2.82, -2.83], ["As", -2.84, -2.84, 0.0], ["As", 0.0, 2.84, 2.83], ["As", 2.84, 2.84, 0.0], ["As", 0.03, -2.83, 2.85], ["As", 2.85, 0.0, 2.83], ["As", -2.83, 0.03, 2.85], ["As", -2.83, 2.85, 0.02], ["As", 2.85, -2.83, 0.03], ["As", 0.04, 2.86, -2.84], ["As", 2.86, 0.04, -2.84]]}}}, "notes": {"on all the methods": ["Charges from +1 to −1 were calculated, in a supercell of 64 atoms whose images lie 11.3 Å apart. There, at one mean-value k-point, away from Γ, VASP relaxed 25 defect structures with PBEsol, and then, with r²SCAN, the best at each charge that the defect held. A relaxation stops, often at its first step in the second functional, once it is predicted to gain under 4 meV more in the first or 8 meV in the second (16 after its first step), and that gain is counted. One that runs out of steps may have up to 50 meV left. The size correction (after Kumagai and Oba) uses a static permittivity of 13.1. Of the structures in PBEsol, 4 began from random distortions on the reported site, at a charge of +1. Where PBEsol left other forms near the best there, the lowest few were relaxed in r²SCAN too. That stage found no clearly lower state that is counted. Each of two sites of As had its own search through the charges. The numbers here are for the site As1, on which the defect costs least in r²SCAN, to within 0.05 eV, at a charge of +1.", "At a charge of −1 the extra electrons spread widely from each of the search's usual starting structures that settled in PBEsol, whose conduction band lies too low. So four distorted starting structures were relaxed again at a k-point where that band lies 0.73 eV higher. The lowest structure that kept those electrons localised gave no such state back at the usual k-point, with its atoms held. A DX centre isn't ruled out.", "The levels on the other site are only for information, and are from r²SCAN's energies in the first supercell, counted from HSE06's valence-band top. On As2 it costs 0.03 eV more in mid-gap, and has (+1/0) shallow, under 0.01 eV from the conduction-band bottom by a hydrogen-like model.", "Only the nearest neighbours are listed, so longer bonds may be left out.", "An element's sites are numbered in the order in which the structure lists them.", "Every value leaves out spin–orbit coupling, which in r²SCAN narrows the host's gap by 0.10 eV (10%).", "The host was relaxed with its symmetry kept. On a coarser k-mesh that both codes took, VASP's gap with the supercell's PAW files differs from our DFT code's in HSE06 by −0.015 eV (−1.0%), and in DD-RSH-CAM by −0.066 eV (−3.8%). The conduction-band bottom is set by our DFT code's gap, so depths below it from VASP's cells would change by as much against VASP's own.", "DD-RSH-CAM's share of exact exchange comes from the electronic permittivity in r²SCAN, and wasn't made self-consistent. Fitted to the screening in the random-phase approximation on r²SCAN's bands, its inverse range is 1.20 Å⁻¹.", "The search can still miss a lower structure. In 91 settled defects of a random sample, twelve further random starting structures at each charge that they held lowered the least energy at some Fermi level by over 0.1 eV in 11, in r²SCAN's first supercell. The median of those falls was 0.4 eV (17% of the gap), and the largest 1.9 eV. Counting unstable charges too, 27 of 424 states fell by over 0.1 eV. This record's values include no such further random structures.", "To scale any error here, 0.1 eV is 6.7% of this crystal's gap in HSE06. The tests and other runs of ours that the methods' notes cite mostly used earlier builds of the programs."], "on r²SCAN": ["Aligned by the mean electrostatic potential, HSE06's valence-band top lies 0.17 eV below r²SCAN's, and its conduction-band bottom 0.25 eV above r²SCAN's, whose gap is 1.06 eV with the supercell's settings. Unless it is said below, a deep level stays put while those edges move, so its depth changes by that edge's shift.", "With r²SCAN, VASP also relaxed the states that are stable or nearly so in a larger supercell, of 128 atoms whose images lie 16.0 Å apart, and corrected them likewise. That changed their energies by 0.00 eV at +1. In that cell they and the perfect crystal were last relaxed with four k-points in place of one, which by itself changed their energies by up to 0.01 eV. The results include those changes, while the structures are the first cell's. Any other charge takes the change of the nearest one that was repeated. Counting from the valence-band top, the first cell alone gave (+1/0) shallow, under 0.01 eV from the conduction-band bottom by a hydrogen-like model.", "The level (+1/0) is shallow: no deeper state of its electron was found by a search that began in PBEsol, and a hydrogen-like model with a calculated band mass of 0.082 free-electron masses binds it by under 0.01 eV.", "At a charge of +1, it has 1 Al at 2.51 Å and 3 Ga at 2.56 Å, where As had 3 Ga at 2.45 Å and 1 Al at 2.45 Å.", "These energies put the crystal 2 meV per atom above its competing phases of other formulas, which is within the functional's error, so it is taken as level with them, which narrows the chemical potentials' range or fixes them.", "With the Fermi level less than 0.35 eV above the valence-band top its energy is below zero, so it would form until it had pushed the Fermi level back.", "The chemical potentials rest on energies at 0 K in r²SCAN, by our DFT code, of the elements, the host and any competing phases, each relaxed within its symmetry and searched for lower magnetic states in small cells. Those phases were picked from lists of known and predicted crystals by earlier calculations and learned potentials' estimates, so one may have been missed. Unmeasured cells that seem to be only the host with a little of the guest weren't counted."], "on HSE06": ["Our DFT code then relaxed the perfect cell and two of the defect's structures in HSE06, on the same lattice. The perfect cell's atoms hardly moved. The valence-band top and the gap of 1.48 eV are HSE06's by our DFT code for the crystal's own cell, whose atoms were relaxed likewise, but on a k-mesh and with its symmetry kept. That hardly changed the gap.", "At each structure's end our DFT code searched for a lower electronic state, with the net spin free. The atoms were held in that search, so it can miss a state that is lower only once they have moved. For the states that count it found none more than 0.03 eV lower.", "With r²SCAN, VASP also relaxed the states that are stable or nearly so in a larger supercell, of 128 atoms whose images lie 16.0 Å apart, and corrected them likewise. That changed their energies by 0.00 eV at +1. In that cell they and the perfect crystal were last relaxed with four k-points in place of one, which by itself changed their energies by up to 0.01 eV. HSE06 wasn't run in that cell, and its energies at those charges are given the same changes. Any other charge takes the change of the nearest one that was repeated.", "As the Fermi level rises through the gap, the defect's charge goes from +1 to 0. (+1/0) is shallow: no deeper state of its electron was found, and a hydrogen-like model with a calculated band mass of 0.082 free-electron masses binds it by under 0.01 eV. No negative state was found to be stable in the gap.", "Counting from the valence-band top, the study from r²SCAN's energies, in the same gap, has (+1/0) shallow, under 0.01 eV from the conduction-band bottom by a hydrogen-like model.", "At a charge of +1, it has 1 Al at 2.51 Å and 3 Ga at 2.56 Å, where As had 3 Ga at 2.45 Å and 1 Al at 2.45 Å.", "In HSE06 some of the charge is in a band at a charge of 0, so that state is left out.", "The defect's own relaxation in HSE06 gained 0.00 eV at +1.", "These further numbers aren't settled. A state at a charge of 0 isn't counted, since some of the charge is in a band. If it is counted, then by HSE06's own states, at +1 and 0, (+1/0) lies 0.21 eV inside the conduction band. The energy of so spread an electron depends on the cell. At its one k-point, the perfect crystal's lowest empty level lies 0.50 eV above the conduction-band bottom, and the electron gains up to 0.09 eV by exchange with itself.", "A shallow level's depth isn't the hybrid's own, since the model takes the mass and permittivity that the study in r²SCAN used."], "on DD-RSH-CAM": ["Our DFT code then relaxed the perfect cell and two of the defect's structures in DD-RSH-CAM, on the same lattice. The perfect cell's atoms moved by up to 0.01 Å, which gained 0.00 eV, and the defect's structures were given the same moves beforehand. The valence-band top and the gap of 1.71 eV are DD-RSH-CAM's by our DFT code for the crystal's own cell, whose atoms were relaxed likewise, but on a k-mesh and with its symmetry kept. That hardly changed the gap. DD-RSH-CAM's share of exact exchange falls from 100% at short range to 9% at long range, which is the inverse of the crystal's electronic permittivity, and is half way between at 0.4 Å.", "At each structure's end our DFT code searched for a lower electronic state, with the net spin free. The atoms were held in that search, so it can miss a state that is lower only once they have moved. For the states that count it found none more than 0.03 eV lower.", "With r²SCAN, VASP also relaxed the states that are stable or nearly so in a larger supercell, of 128 atoms whose images lie 16.0 Å apart, and corrected them likewise. That changed their energies by 0.00 eV at +1. In that cell they and the perfect crystal were last relaxed with four k-points in place of one, which by itself changed their energies by up to 0.01 eV. DD-RSH-CAM wasn't run in that cell, and its energies at those charges are given the same changes. Any other charge takes the change of the nearest one that was repeated.", "As the Fermi level rises through the gap, the defect's charge goes from +1 to 0. (+1/0) is shallow: no deeper state of its electron was found, and a hydrogen-like model with a calculated band mass of 0.082 free-electron masses binds it by under 0.01 eV. No negative state was found to be stable in the gap.", "Counting from the valence-band top, the study from r²SCAN's energies, in HSE06's gap of 1.5 eV, has (+1/0) shallow, under 0.01 eV from the conduction-band bottom by a hydrogen-like model.", "At a charge of +1, it has 1 Al at 2.50 Å and 3 Ga at 2.57 Å, where As had 1 Al at 2.44 Å and 3 Ga at 2.46 Å.", "In DD-RSH-CAM some of the charge is in a band at a charge of 0, so that state is left out.", "The defect's own relaxation in DD-RSH-CAM gained 0.00 eV at +1.", "These further numbers aren't settled. A state at a charge of 0 isn't counted, since some of the charge is in a band. If it is counted, then by DD-RSH-CAM's own states, at +1 and 0, (+1/0) lies 0.04 eV inside the conduction band. The energy of so spread an electron depends on the cell. At its one k-point, the perfect crystal's lowest empty level lies 0.39 eV above the conduction-band bottom, and the electron gains up to 0.15 eV by exchange with itself.", "A shallow level's depth isn't the hybrid's own, since the model takes the mass and permittivity that the study in r²SCAN used."]}, "run_times": ["HSE06 single point, with a search for lower states, in our DFT code (64 atoms): 180 s on 8 vCPUs (AMD EPYC).", "HSE06 relaxation, with a search for lower states, in our DFT code, 3 runs (64 atoms): 117 to 337 s each on 8 vCPUs (AMD EPYC, Intel Xeon).", "HSE06 band edges of the host in our DFT code, 2 runs (16 atoms): 17 to 40 s each on 16 vCPUs (AMD EPYC, Intel Xeon).", "HSE06 relaxation of the host's own cell in our DFT code (16 atoms): 37 s on 16 vCPUs (Intel Xeon).", "DD-RSH-CAM single point, with a search for lower states, in our DFT code (64 atoms): 259 s on 8 vCPUs (AMD EPYC).", "DD-RSH-CAM relaxation, with a search for lower states, in our DFT code, 3 runs (64 atoms): 169 to 744 s each on 8 vCPUs (AMD EPYC, Intel Xeon).", "DD-RSH-CAM band edges of the host in our DFT code (16 atoms): 20 s on 16 vCPUs (AMD EPYC).", "DD-RSH-CAM relaxation of the host's own cell in our DFT code (16 atoms): 61 s on 8 vCPUs (AMD EPYC).", "DD-RSH-CAM band edges of the host in our DFT code (16 atoms): 48 s on 8 vCPUs (AMD EPYC).", "HSE06 single point of a reference in our DFT code, 2 runs (2 to 3 atoms): 17 to 28 s each on 8 vCPUs (AMD EPYC).", "r²SCAN single point, with a search for lower states, in our DFT code, 2 runs (64 atoms): 46 to 137 s each on 8 vCPUs (AMD EPYC, Intel Xeon).", "r²SCAN single point of a reference in our DFT code, 2 runs (2 to 3 atoms): 3 to 5 s each on 8 vCPUs (AMD EPYC)."]}